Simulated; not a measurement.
{"series": "Core levels after a step on α-cristobalite SiO₂(101) with 4.9 single silanols per nm²: first MCl₅ binds at O–H and loses Cl as HCl; and in this step BEt₃ swaps Et for the grafted group's Cl", "what_changes": "the central atom M", "about": "These values are gathered from the members' own records, and the series may have further members that aren't given here. A pair of members is compared in the methods that have both. The methods disagree on it if two put it in opposite orders, each by more than any stated margin, and it's otherwise too close to tell if one is within that margin. Signs are counted likewise. A percentage is null where the mean size is within the margin. Agreement between methods doesn't show that they're right.", "quantities": [{"quantity": "Cl 2p3/2 binding energy from the clean face's vacuum level, in eV", "methods_and_checks": ["Plane-wave PAW DFT in VASP 6.6.1, as the difference of total energies with and without a core hole, corrected on a surface for the hole's periodic images. Each functional takes the same structure, which r²SCAN+rVV10 in our DFT code relaxed, mostly from a learned potential's proposal. Each element's binding energies are tied to one measured line, so the functionals' agreement on their size shows little, and it's their changes between members that test them. The runs have a frozen core, and on our test molecules r²SCAN's 2p shifts of Al, Si, P and S were on average 6 to 7% larger than all-electron PySCF's, by up to 0.6 eV, and some metals' were off by as large a share or more. A small shift whose initial- and final-state parts nearly cancel can be off by a larger one. A member with unlike atoms of an element gives the sort that its note names. Unless the quantity names an element, that atom can be of another element from one member to the next, as the one that binds comes first. Outside metals each face has its own zero, its vacuum level, so a change of binding energy between faces includes that of their potentials, and spectra wouldn't show it as it stands. Members can differ in their site and coverage, and their own records have the known errors."], "members": [{"member": "Mo", "note": "2p3/2 of Cl in C2H5Cl3Mo, bonded to Mo; the mean of 2 at 204.78 and 1 at 205.22 in r²SCAN; its sort is unchecked against measurements", "r²SCAN": 204.93, "HSE06": 204.99, "PBEsol": 204.94}, {"member": "Ta", "note": "2p3/2 of Cl in C2H5Cl3Ta, bonded to Ta; its sort is unchecked against measurements", "r²SCAN": 204.93, "HSE06": 204.96, "PBEsol": 204.93}, {"member": "W", "note": "2p3/2 of Cl in C2H5Cl3W, bonded to W; its sort is unchecked against measurements", "r²SCAN": 204.78, "HSE06": 204.82, "PBEsol": 204.79}], "agreement": {"margin": 0.1, "all methods": {"on_each_member's_sign": {"agree": 3, "disagree": 0}, "on_each_pair's_order": {"agree": 2, "disagree": 0, "too_close_to_tell": 1}}, "HSE06 against r²SCAN": {"on_each_member's_sign": {"agree": 3, "disagree": 0}, "on_each_pair's_order": {"agree": 2, "disagree": 0, "too_close_to_tell": 1}, "mean_difference": 0.0433, "mean_absolute_difference_as_percent_of_the_mean_size": 0.0, "mean_absolute_difference_in_changes_between_members_as_percent_of_their_mean_size": 20.0}, "PBEsol against r²SCAN": {"on_each_member's_sign": {"agree": 3, "disagree": 0}, "on_each_pair's_order": {"agree": 2, "disagree": 0, "too_close_to_tell": 1}, "mean_difference": 0.00667, "mean_absolute_difference_as_percent_of_the_mean_size": 0.0, "mean_absolute_difference_in_changes_between_members_as_percent_of_their_mean_size": 6.7}}}, {"quantity": "C 1s binding energy from the clean face's vacuum level, in eV", "methods_and_checks": ["Plane-wave PAW DFT in VASP 6.6.1, as the difference of total energies with and without a core hole, corrected on a surface for the hole's periodic images. Each functional takes the same structure, which r²SCAN+rVV10 in our DFT code relaxed, mostly from a learned potential's proposal. Each element's binding energies are tied to one measured line, so the functionals' agreement on their size shows little, and it's their changes between members that test them. The runs have a frozen core, and on our test molecules r²SCAN's 2p shifts of Al, Si, P and S were on average 6 to 7% larger than all-electron PySCF's, by up to 0.6 eV, and some metals' were off by as large a share or more. A small shift whose initial- and final-state parts nearly cancel can be off by a larger one. A member with unlike atoms of an element gives the sort that its note names. Unless the quantity names an element, that atom can be of another element from one member to the next, as the one that binds comes first. Outside metals each face has its own zero, its vacuum level, so a change of binding energy between faces includes that of their potentials, and spectra wouldn't show it as it stands. Members can differ in their site and coverage, and their own records have the known errors."], "members": [{"member": "Mo", "note": "1s of C in C2H5Cl3Mo, bonded to 2 H, C and Mo; its sort is unchecked against measurements", "r²SCAN": 289.91, "HSE06": 290.05, "PBEsol": 289.89}, {"member": "Ta", "note": "1s of C in C2H5Cl3Ta, bonded to 2 H, C and Ta; its sort is unchecked against measurements", "r²SCAN": 289.72, "HSE06": 289.8, "PBEsol": 289.73}, {"member": "W", "note": "1s of C in C2H5Cl3W, bonded to 2 H, C and W; its sort is unchecked against measurements", "r²SCAN": 289.8, "HSE06": 289.9, "PBEsol": 289.81}], "agreement": {"margin": 0.1, "all methods": {"on_each_member's_sign": {"agree": 3, "disagree": 0}, "on_each_pair's_order": {"agree": 1, "disagree": 0, "too_close_to_tell": 2}}, "HSE06 against r²SCAN": {"on_each_member's_sign": {"agree": 3, "disagree": 0}, "on_each_pair's_order": {"agree": 2, "disagree": 0, "too_close_to_tell": 1}, "mean_difference": 0.107, "mean_absolute_difference_as_percent_of_the_mean_size": 0.0, "mean_absolute_difference_in_changes_between_members_as_percent_of_their_mean_size": 31.6}, "PBEsol against r²SCAN": {"on_each_member's_sign": {"agree": 3, "disagree": 0}, "on_each_pair's_order": {"agree": 1, "disagree": 0, "too_close_to_tell": 2}, "mean_difference": 0.0, "mean_absolute_difference_as_percent_of_the_mean_size": 0.0, "mean_absolute_difference_in_changes_between_members_as_percent_of_their_mean_size": 15.8}}}, {"quantity": "shift from the substrate's own line, of a surface atom that the species has changed, in eV", "methods_and_checks": ["Plane-wave PAW DFT in VASP 6.6.1, as the difference of total energies with and without a core hole, corrected on a surface for the hole's periodic images. Each functional takes the same structure, which r²SCAN+rVV10 in our DFT code relaxed, mostly from a learned potential's proposal. Each element's binding energies are tied to one measured line, so the functionals' agreement on their size shows little, and it's their changes between members that test them. The runs have a frozen core, and on our test molecules r²SCAN's 2p shifts of Al, Si, P and S were on average 6 to 7% larger than all-electron PySCF's, by up to 0.6 eV, and some metals' were off by as large a share or more. A small shift whose initial- and final-state parts nearly cancel can be off by a larger one. A member with unlike atoms of an element gives the sort that its note names. Unless the quantity names an element, that atom can be of another element from one member to the next, as the one that binds comes first. Outside metals each face has its own zero, its vacuum level, so a change of binding energy between faces includes that of their potentials, and spectra wouldn't show it as it stands. Members can differ in their site and coverage, and their own records have the known errors."], "members": [{"member": "Mo", "note": "1s of surface O bonded to Si, and to Mo of the species; its sort is unchecked against measurements", "r²SCAN": 0.15, "HSE06": 0.15, "PBEsol": 0.18}, {"member": "Ta", "note": "1s of surface O bonded to Si, and to Ta of the species; its sort is unchecked against measurements", "r²SCAN": -0.28, "HSE06": -0.28, "PBEsol": -0.24}, {"member": "W", "note": "1s of surface O bonded to Si, and to W of the species; its sort is unchecked against measurements", "r²SCAN": 0.06, "HSE06": 0.08, "PBEsol": 0.11}], "agreement": {"margin": 0.1, "all methods": {"on_each_member's_sign": {"agree": 2, "disagree": 0, "too_close_to_tell": 1}, "on_each_pair's_order": {"agree": 2, "disagree": 0, "too_close_to_tell": 1}}, "HSE06 against r²SCAN": {"on_each_member's_sign": {"agree": 2, "disagree": 0, "too_close_to_tell": 1}, "on_each_pair's_order": {"agree": 2, "disagree": 0, "too_close_to_tell": 1}, "mean_difference": 0.00667, "mean_absolute_difference_as_percent_of_the_mean_size": 4.1, "mean_absolute_difference_in_changes_between_members_as_percent_of_their_mean_size": 4.7}, "PBEsol against r²SCAN": {"on_each_member's_sign": {"agree": 2, "disagree": 0, "too_close_to_tell": 1}, "on_each_pair's_order": {"agree": 2, "disagree": 0, "too_close_to_tell": 1}, "mean_difference": 0.04, "mean_absolute_difference_as_percent_of_the_mean_size": 24.5, "mean_absolute_difference_in_changes_between_members_as_percent_of_their_mean_size": 4.7}}}]}